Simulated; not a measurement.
{"material": "amorphous Hf₈₂Ta₁₈ oxide", "nominal_atomic_percent": {"Hf": 26.54, "O": 67.64, "Ta": 5.83}, "how_its_cells_were_made": "The learned potential PET-MAD-S 1.6 cooled 6 melts of about 102 atoms (starting temperature 4100 to 4500 K) at 91 to 99 K/ps, with its pressure corrected to DFT's, to 45% of their starting temperature, and then to 300 K in a few ps. VASP, in r²SCAN+rVV10 without spin, then relaxed each glass's atoms and volume at 0 K. Springs kept the hot anions from pairing. So fast a quench leaves more disorder than a real glass has, and the composition may really crystallise or unmix.", "cell": "Number 5 of 6. One cell's values scatter about the glass's.", "atoms_in_the_cell": {"Hf": 27, "O": 69, "Ta": 6}, "structure": {"method": "A learned potential's quench, last relaxed in r²SCAN+rVV10 by our DFT code.", "cubic_cell_side_angstrom": 10.761, "positions_angstrom": {"Hf": [[10.07, 4.03, 4.06], [3.26, 6.73, 7.34], [5.57, 1.11, 6.92], [8.93, 2.96, 7.0], [8.28, 10.34, 6.01], [4.78, 10.07, 2.19], [5.35, 6.22, 2.74], [2.2, 5.02, 3.07], [7.65, 4.7, 10.57], [2.51, 8.33, 3.92], [10.49, 9.29, 1.14], [5.34, 8.68, 5.87], [3.79, 4.72, 0.12], [5.5, 6.94, 9.57], [1.01, 4.03, 8.34], [3.76, 3.5, 6.48], [10.33, 0.6, 3.67], [2.67, 7.64, 0.35], [7.66, 9.79, 9.16], [5.62, 1.74, 10.15], [7.64, 7.83, 1.11], [9.09, 2.11, 1.06], [3.36, 1.88, 3.65], [0.22, 8.96, 6.97], [6.89, 2.4, 3.96], [1.27, 1.36, 6.13], [6.48, 5.2, 5.57]], "O": [[10.5, 10.69, 5.73], [10.0, 7.57, 7.91], [4.22, 10.21, 7.33], [3.39, 3.72, 4.46], [3.59, 1.47, 5.72], [5.1, 7.58, 7.71], [4.77, 5.27, 6.63], [8.88, 8.99, 10.71], [8.33, 0.85, 4.3], [5.29, 1.33, 3.25], [9.57, 3.88, 0.22], [0.52, 9.51, 3.1], [5.79, 2.91, 5.76], [7.74, 1.36, 6.98], [1.04, 6.97, 3.17], [5.61, 4.87, 9.93], [7.61, 6.43, 9.33], [7.21, 9.12, 7.33], [6.27, 10.48, 5.48], [2.28, 5.03, 7.18], [2.06, 3.63, 10.09], [0.44, 1.66, 0.11], [7.9, 2.98, 2.43], [0.05, 5.5, 9.39], [1.25, 10.75, 7.75], [10.31, 2.38, 2.79], [9.09, 6.31, 0.68], [1.58, 1.03, 4.18], [5.72, 0.28, 0.7], [4.19, 4.68, 2.07], [4.18, 9.6, 4.11], [2.08, 5.69, 0.93], [0.92, 8.11, 5.34], [6.82, 5.97, 1.29], [2.21, 3.02, 2.16], [7.9, 6.19, 6.58], [6.47, 8.54, 10.26], [0.61, 7.55, 0.51], [10.54, 2.23, 8.22], [9.48, 10.17, 8.03], [0.15, 4.76, 2.27], [2.12, 2.63, 7.37], [8.18, 3.73, 5.26], [6.06, 8.42, 2.27], [9.54, 0.21, 1.8], [10.43, 2.46, 5.53], [6.2, 4.62, 3.72], [3.08, 8.82, 1.88], [3.38, 6.31, 9.38], [9.36, 6.0, 4.16], [8.2, 4.1, 8.53], [2.99, 0.8, 9.76], [3.44, 7.92, 5.75], [4.49, 6.77, 0.72], [8.85, 0.78, 10.03], [4.79, 2.49, 8.16], [3.48, 6.62, 3.51], [0.78, 9.96, 10.2], [9.19, 8.62, 5.36], [3.09, 0.68, 1.82], [4.16, 2.72, 0.33], [10.19, 4.68, 7.06], [6.22, 0.38, 8.79], [3.75, 8.88, 9.9], [1.04, 4.59, 4.63], [1.99, 8.36, 7.96], [7.22, 2.71, 10.75], [5.98, 7.06, 4.77], [9.13, 8.25, 2.47]], "Ta": [[2.95, 10.01, 8.67], [10.16, 7.63, 3.99], [0.01, 5.56, 0.57], [2.34, 1.95, 0.57], [9.02, 5.99, 7.99], [10.56, 0.59, 9.29]]}}, "density": {"method": "The volume that VASP's r²SCAN+rVV10 gave after the learned potential's quench.", "known_error": "It was 4% from the measured density (root mean square) in 45 oxide glasses and dense films.", "g_per_cm3": 9.34}, "thermal_conductivity": {"method": "Calculated by the harmonic theory of Allen and Feldman, in r²SCAN+rVV10 without spin, by our plane-wave PAW DFT code. That relaxed the cell's atoms again at its volume, to 0.003 eV/Å, and found its force constants by perturbation theory, at 500 eV and Γ. They were interpolated to 4×4×4 wavevectors, with the long-ranged forces of the Born charges. A mode's diffusivity sums its couplings to the others by the heat flux, and we gave that sum's delta function a Gaussian's standard deviation of 1.1 meV, which is four spacings of the lower half of the modes. The modes have Bose–Einstein statistics, and the structure is frozen at every temperature. Anharmonicity, the long free paths of sound waves, any electrons' heat and a film's interfaces are left out.", "known_error": "It usually reads low, and it failed its check on films. For about 55 bulk oxide glasses at room temperature, it gave a median 0.8 of the measured value, and 0.65 to 1.1 for eight in ten. About a quarter of those were measured as diffusivities, which we multiplied by our own heat capacities. For 19 oxide and nitride films the median was 0.8 too, but that range was 0.5 to 1.6, and it predicted the changes between one laboratory's films no better than assuming none. In–Zn and In–Ga–Zn oxides read 0.45 to 0.75, and no oxide of Hf or Zr could be checked. Other temperatures are nearly unchecked, and the cold values can be much lower still, as Si₃N₄'s was at 100 K.", "at_300_k_w_per_m_k": 0.813, "along_x_y_and_z_at_300_k_w_per_m_k": [0.824, 0.801, 0.815], "by_temperature_w_per_m_k": {"100 K": 0.397, "150 K": 0.546, "200 K": 0.662, "250 K": 0.749, "300 K": 0.813, "400 K": 0.894, "500 K": 0.939, "600 K": 0.967}}, "dielectric_response": {"method": "Perturbation theory in r²SCAN+rVV10 by our DFT code, on a shifted 2×2×2 mesh, with the ions' part from the harmonic modes at Γ. One soft mode can dominate that part in a cell.", "known_error": "These weren't themselves checked against measurements. In 356 oxide cells both constants were a median 2% above those of a method in VASP, whose static constant erred by about 25% against measured oxides. That one was 1.6 to 1.8 times too high for five of nine films with much La or Zr, and only 0.4 to 0.6 of the four highest measured constants, those of Nb₂O₅, SrTa₂O₆, LaLuO₃ and a bismuth borate.", "electronic_dielectric_constant": 4.49, "static_dielectric_constant": 19.5, "mean_born_charges_e": {"Hf": 5.09, "O": -2.51, "Ta": 5.93}}, "run_times": ["r²SCAN+rVV10 relaxation, perturbation theory with a field and Allen–Feldman sums in our DFT code (102 atoms): 847 s on 16 vCPUs (AMD EPYC)."]}